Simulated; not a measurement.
{"film": "amorphous Ga₂O₃", "defect": "an added O₂ molecule", "series": "O₂ molecules in amorphous Ga₂O₃, from site to site", "method": "Plane-wave PAW DFT in our DFT code, at the one k-point (¼, ¼, ¼) and at the film's own fixed lattice. r²SCAN found the structures, with the middle of a smooth cutoff at 330 eV in the searches and then at 540 eV. HSE06, DD-PBE0 and HISS are single points at those structures, at 510 eV. DD-PBE0 has 1/ε∞ = 0.307 of exact exchange, by the film's calculated ε∞, and HISS is a double range-separated hybrid. An even number of electrons was relaxed without spin, and then tested for a lower magnetic state in r²SCAN, but not in the hybrids. \"HSE06, relaxed\" is no single point, but has each structure converged again in HSE06. At each charge DFT relaxed starting structures about the site. Where a first round of those gave a form of the wanted sort, with an even number of electrons, a learned potential proposed more. The lowest form of that sort was taken, which needn't be the lowest in the cell. Where hops were searched, it then settled, step by step, into any lower minimum that it reaches with its charge kept, either over less than 0.2 eV or, if that minimum is no hop away, by a way no higher than its lowest hop. The film wasn't annealed about it. The two added O stay bonded: as a molecule at 0, a superoxide at −1 and a peroxide at −2. Unlike other even forms, the molecule was relaxed with spin, as a triplet, and has to keep at least 1.4 of its spin of 2 on its own atoms. Two separate added O may lie lower, and so may the charge −4, as two oxide ions. The first starts lay within about 3.5 Å of the chosen O, and were followed wherever they relaxed to. No dispersion correction was added, which would lower a molecule's energy in the film. Its turning and rattling are treated as harmonic vibrations, which is crude in a wide void. A formation energy has the Fermi level at the same method's conduction edge, counts O from ½O₂ at rest, and has Kumagai and Oba's correction for a charge's images. A level (q/q′) is the Fermi level at which those charges' lowest forms tie. Unless they say otherwise, levels are counted from the same method's conduction edge in the perfect cell, with its atoms at rest, so a positive one is in the band. The valence edge is that cell's highest filled level, and a level under it means that the holes would rather be in the band. Two charges' forms may lie at different places, and what is calculated from both then includes the energy of that move. The edges are from a 2×2×2 mesh through Γ. Electrons that spread over more than a quarter of the atoms are the band's, and give no value. Atoms' charges and spins, lengths and harmonic wavenumbers are r²SCAN's, the last with all but the defect's own atoms held. A free energy adds the ideal gases, those atoms' modes and an O₂'s spin states, less the chosen O's three modes for each O of the film that those atoms include or replace, and no other change in the film's vibrations or edges. To see whether the glass itself had relaxed, each of r²SCAN's forms was undone and relaxed, which can miss a gain. A form one hop away wasn't, and may include one. It's the end of a hop that was recorded, and others may end lower. In, Ga and Zn count as bonded to O, F or N within 2.65, 2.35 and 2.5 Å, and to Cl within 0.35 more. Two anions are bonded within 2.1 Å, or 2.3 with Cl. A metal's count of O leaves out an added O₂. Its bond to O is broken or made if it passes that length by 0.15 Å on both sides. Coordinates are in Å from the middle of the defect's anions, or from the O that has most of a lone hole, as are a form's distances to the chosen site and to other forms. The film's change leaves out any atom that is added or taken out, with its bonds.", "film's_making": "The film is modelled by 8 cubic, periodic and stoichiometric cells of 180 atoms, with no surface and no hydrogen of their own. A learned potential cooled each from a melt, at 10 K/ps from 1,900 to 700 K, at no pressure. r²SCAN relaxed the cells to zero pressure, though a cube keeps a shear stress of about 1 GPa, and aged them: it put a vacancy (neutral, and +2) or a proton at each O, or a hydride beside each metal atom, relaxed, undid that and relaxed again, and kept any form that was over 0.04 eV lower with no O–O or metal–metal bond. A wider search can still find lower ones. A sputtered or ALD film isn't made so, and its structure may differ.", "known_errors": "At 30 sites of ten such defects in three compositions, r²SCAN's search was repeated with up to twice the starts and other random shakes. Of their 55 forms, 51 kept their energy within 0.05 eV. The other four differed by 0.3 to 0.5 eV (20 to 35% of r²SCAN's mean gap), two each way, so a search can miss a lower form. In cells four times as large, relaxed again in r²SCAN at the lower cutoff and with no new search, 55 formation energies moved by 0.13 eV, and 39 levels by 0.12 (root mean squares; both about 9% of that gap). Those of charged added O, of two holes and of two trapped electrons moved by up to 0.5. At the same structures, 16 r²SCAN levels differed in VASP by 0.04 eV, and 47 formation energies by 0.08 (root mean squares; 3 and 6% of that gap). From each method's conduction edge, 27 two-electron levels of added O, and of N, F or Cl in an O's place, lay on average 0.60 eV higher in r²SCAN than in the RPA with G₀W₀'s edge, and 0.42 higher in HSE06 (20 and 14% of G₀W₀'s gap). DD-PBE0's and HISS's differed from the RPA's by 2 and 4% of it (root mean squares).", "lab_check": "No energy or level of this defect in an amorphous film was compared with a measurement, so those and their trends with composition are unchecked. We found no sound measured energy of a peroxide of In, Ga or Zn. In crystals, the enthalpies of making Li₂O₂, SrO₂ and BaO₂ from their metals' oxides and O₂ were compared with measured ones, at 298 K and with r²SCAN's harmonic modes. HSE06's were too high by 0.29 eV for each added O (a root mean square; 49% of their size), which misses our bar of 0.2 eV, DD-PBE0's by 49%, HISS's by 41% and r²SCAN's by 27%. HSE06's changes between metals were off by 17% of the measured changes, within our bar of 50%. HSE06's gap of amorphous InGaZnO₄ is 21% under measured ones, and DD-PBE0's and HISS's are 8 to 9% over.", "cell": {"atoms": "Ga72 O108", "side_Å": 12.8, "film's_density_g/cm³": 5.26}, "site": "cell 7, site 178, an O that was chosen beside its cell's widest void", "cell's_gap_eV": {"r²SCAN": 2.29, "HSE06": 3.44, "DD-PBE0": 4.74, "HISS": 4.49, "HSE06, relaxed": 3.46}, "calculated_static_permittivity_in_the_correction": 11.1, "charges": [{"charge": "0", "starting_structures": "28, of which 2 shared their charge with a band, or had another spin on the molecule", "it_is": "a triplet O₂ molecule", "bonds": ["O–O at 1.205 Å"], "its_anions": [{"atom": "O", "its_metals_(and_how_many_O_each_has)": "none", "Bader_charge_e": -0.06, "spin": 0.89}, {"atom": "O", "its_metals_(and_how_many_O_each_has)": "none", "Bader_charge_e": -0.06, "spin": 0.91}], "from_the_chosen_site_Å": 2.69, "film's_change": {"furthest_move": "O by 0.35 Å"}, "its_own_atoms'_wavenumbers_cm⁻¹": [1571, 248, 222, 204, 143, 122], "formation_energy_eV": {"r²SCAN": 0.98, "HSE06": 1.41, "DD-PBE0": 1.37, "HISS": 1.32, "HSE06, relaxed": 1.4}, "to_add_for_a_free_energy_eV": {"against": "0.2 bar of O₂", "100 °C": 0.66, "250 °C": 0.91}}, {"charge": "−1", "starting_structures": "14, of which 3 shared their charge with a band, or had another spin on the molecule", "it_is": "a superoxide ion", "bonds": ["O–O at 1.332 Å"], "its_anions": [{"atom": "O", "its_metals_(and_how_many_O_each_has)": "Ga at 1.99 Å (4 O)", "Bader_charge_e": -0.33, "spin": 0.51}, {"atom": "O", "its_metals_(and_how_many_O_each_has)": "Ga at 2.05 Å (4 O), Ga at 2.18 Å (4 O)", "Bader_charge_e": -0.52, "spin": 0.27}], "from_the_chosen_site_Å": 3.59, "film's_change": {"furthest_move": "O by 0.59 Å", "move_over_0.5_Å": "1 O", "bonds_made": "1 Ga–O"}, "atoms_within_3.5_Å_xyz": "O -0.18 -0.63 0.14; O 0.18 0.63 -0.14; Ga -1.98 -0.59 1.00; Ga 2.02 1.16 0.62; O 0.63 -1.63 -1.83; Ga -0.89 2.24 0.85; O -2.37 1.12 0.36; O -0.68 -1.31 2.41; O 2.81 -0.16 -0.39; O 0.89 2.74 0.50; O 1.93 0.31 2.25; O -0.92 1.56 2.59; Ga 2.33 -0.64 -2.12; O -2.57 -1.96 -0.13; Ga 0.52 0.22 3.43", "its_own_atoms'_wavenumbers_cm⁻¹": [1096, 522, 395, 319, 259, 191], "highest_filled_Kohn–Sham_level,_where_it's_over_the_valence_edge_and_lies_at_the_defect,_from_the_conduction_edge_eV": {"r²SCAN": -1.71, "HSE06, relaxed": -2.83}, "formation_energy_eV": {"r²SCAN": 0.12, "HSE06": 0.36, "DD-PBE0": -0.19, "HISS": -0.13, "HSE06, relaxed": 0.3}, "of_which_the_images'_correction_in_r²SCAN_eV": 0.12, "to_add_for_a_free_energy_eV": {"against": "0.2 bar of O₂", "100 °C": 0.75}}, {"charge": "−2", "starting_structures": "49", "it_is": "a peroxide ion", "bonds": ["O–O at 1.477 Å"], "its_anions": [{"atom": "O", "its_metals_(and_how_many_O_each_has)": "Ga at 1.92 Å (3 O), Ga at 2.20 Å (4 O)", "Bader_charge_e": -0.72}, {"atom": "O", "its_metals_(and_how_many_O_each_has)": "Ga at 1.91 Å (3 O), Ga at 2.13 Å (4 O)", "Bader_charge_e": -0.69}], "from_the_chosen_site_Å": 2.95, "film's_change": {"furthest_move": "O by 1.63 Å", "move_over_0.5_Å": "6 O and 3 Ga", "bonds_broken": "6 Ga–O", "bonds_made": "5 Ga–O"}, "atoms_within_3.5_Å_xyz": "O -0.30 -0.48 -0.47; O 0.30 0.48 0.47; Ga -1.04 1.65 1.17; Ga -1.43 0.26 -1.84; Ga -1.72 -1.27 1.02; Ga 1.37 -0.67 1.90; O -2.38 0.44 0.74; O -0.14 -1.78 1.87; O 2.05 0.37 -1.79; Ga 2.07 -1.39 -1.24; O 2.49 -1.35 0.56; O 0.96 0.85 2.87; O 0.80 -2.46 -2.05; O -0.78 3.22 0.26; O -2.03 -2.72 -0.08; O -0.48 0.11 -3.37; O -1.99 1.98 -1.98", "its_own_atoms'_wavenumbers_cm⁻¹": [875, 577, 465, 370, 315, 264], "formation_energy_eV": {"r²SCAN": -0.64, "HSE06": -0.68, "DD-PBE0": -1.76, "HISS": -1.61, "HSE06, relaxed": -0.73}, "of_which_the_images'_correction_in_r²SCAN_eV": 0.44, "to_add_for_a_free_energy_eV": {"against": "0.2 bar of O₂"}}], "between_the_charges'_forms_in_r²SCAN_Å": {"0 and −1": 6.2, "0 and −2": 5.1, "−1 and −2": 2.5}, "levels_from_the_conduction_edge_eV": {"(0/−2)": {"r²SCAN": -0.81, "HSE06": -1.04, "DD-PBE0": -1.56, "HISS": -1.46, "HSE06, relaxed": -1.06}, "(0/−1)": {"r²SCAN": -0.86, "HSE06": -1.05, "DD-PBE0": -1.56, "HISS": -1.44, "HSE06, relaxed": -1.1}, "(−1/−2)": {"r²SCAN": -0.76, "HSE06": -1.04, "DD-PBE0": -1.57, "HISS": -1.48, "HSE06, relaxed": -1.03}}, "correlation_energy_U,_the_second_electron's_level_less_the_first's_eV": {"r²SCAN": 0.1, "HSE06": 0.01, "DD-PBE0": -0.01, "HISS": -0.04, "HSE06, relaxed": 0.07}, "stablest_of_these_charges_at_the_conduction_edge,_before_any_hop": {"r²SCAN": "−2", "HSE06": "−2", "DD-PBE0": "−2", "HISS": "−2", "HSE06, relaxed": "−2"}, "those_methods_agree_on_it": true, "note_on_the_runs": "A run of rough relaxations has up to four, with the time of all and the steps of the longest.", "run_times": ["rough r²SCAN relaxations of a search, in our DFT code, 7 runs (182 atoms): 383 to 3,446 s each on 8 vCPUs (AMD EPYC, Intel Xeon).", "rough r²SCAN relaxations of a search, in our DFT code, 32 runs (180 to 182 atoms): 64 to 2,937 s each on 4 vCPUs (AMD EPYC, Intel Xeon).", "relaxations with a learned potential, and not DFT, 2 runs (182 atoms): 5 to 11 s each on one shared H100.", "r²SCAN relaxation and single point, in our DFT code (182 atoms): 283 s on 16 vCPUs (AMD EPYC).", "single points in HSE06, DD-PBE0, HISS, with the search for lower states, in our DFT code, 2 runs (182 atoms): 39 to 208 s each on one H100.", "HSE06 relaxation and single point, in our DFT code, 2 runs (182 atoms): 24 to 66 s each on one H100.", "r²SCAN force constants by finite differences, in our DFT code, 4 runs (180 to 182 atoms): 188 to 783 s each on 8 vCPUs (AMD EPYC, Intel Xeon).", "r²SCAN relaxation and single point, in our DFT code, 2 runs (182 atoms): 440 to 671 s each on 8 vCPUs (Intel Xeon).", "single points in HSE06, DD-PBE0, HISS, with the search for lower states, in our DFT code (182 atoms): 12,696 s on 16 vCPUs (Intel Xeon).", "HSE06 relaxation and single point, in our DFT code (182 atoms): 1,595 s on 16 vCPUs (AMD EPYC).", "the molecule O₂ in each method, in our DFT code (2 atoms): 46 s on one H200.", "rough r²SCAN relaxations of a search, in our DFT code (180 atoms): 12 s on one H200.", "r²SCAN relaxation and single point, in our DFT code (180 atoms): 14 s on one H200.", "single points in HSE06, DD-PBE0, HISS, with the search for lower states, in our DFT code (180 atoms): 50 s on one H200.", "HSE06 relaxation and single point, in our DFT code (180 atoms): 19 s on one H200.", "single points in r²SCAN, HSE06, DD-PBE0, HISS, with the search for lower states, in our DFT code (180 atoms): 116 s on one H200.", "single points in HSE06, with the search for lower states, in our DFT code (180 atoms): 36 s on one H200."]}